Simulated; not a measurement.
{"formula": "Sr2RhRuO6", "space_group": "R-3", "property": "lattice thermal conductivity", "of": {"temperature_K": 300}, "method": {"name": "the phonons' Boltzmann equation with three-phonon, four-phonon and isotope scattering but none by spins, and wave-like tunnelling between branches, on forces from r²SCAN", "program": "The DFT code, phono3py 4.13 and FourPhonon 1.3, with our own scripts for the force constants", "known_error": "In our test of r²SCAN near 300 K on 7 crystals with such strongly damped phonons, it was typically a factor of 1.4 from the measured value, and mostly too low. None of those was a metal or a magnet, or held hydrogen."}, "notes": ["The crystal is taken as perfectly ordered, and any mixing of its elements on one kind of site, as in a solid solution, would usually lower the conductivity, and greatly if their masses differ widely.", "The conductivity is a mean over directions, for the perfect lattice as it is at 0 K, whether or not that survives to this temperature.", "The force constants were fitted to the forces in 142 randomly displaced supercells, without the long-range forces of Born charges, for which the crystal's gap in r²SCAN is too narrow.", "The forces are those of the ferromagnetic state that was calculated, at 0 K. Heat that the spins carry is left out, and so is their scattering of phonons. That scattering would lower the lattice's part, above all where the spins are disordered. In our test at 300 K, MnF₂, MnO and MnTe, and NiO and Fe₂O₃ with a U, came out at 0.7 to 1.4 times their measured conductivities, but Cr₂O₃ at 3.4 times.", "The strongest bonds set the cubic forces' share, which says little of a loosely held atom.", "The carriers' medians are weighted by the heat that each mode carries, and that of the free path needn't be the product of the other two. These medians follow whichever modes still carry the heat, so more scattering can raise them.", "Branches are counted from the lowest at each wavevector.", "The phonons' mesh has 1,215 wavevectors, and a listed mode's share of the heat is that of all its equivalent wavevectors together. The modes nearest Γ also stand for the longer waves that the mesh misses, so their shares, and those of the lowest frequencies, depend on the mesh. The four-phonon rates are sampled at random, so the lifetime and share of a mode that is scattered mostly that way can be far off.", "Tunnelling between branches is in the conductivity, and is left out of the shares of the heat and of the medians.", "The heat capacity and the diffusivity too are the vibrations' alone.", "Wavevectors q are in the reciprocal axes of the conventional cell.", "The remaining notes are on the crystal's structure and ground state.", "r²SCAN can choose the wrong magnetic order, or give one to a crystal that really has none."], "caution": "Some of these results are doubtful; see the notes after them.", "structure": {"cell": {"a": 5.618, "c": 13.327}, "sites": [["Sr", "6c", 0, 0, 0.2494], ["Rh", "3a", 0, 0, 0], ["Ru", "3b", 0, 0, 0.5], ["O", "18f", 0.0074, 0.4427, 0.2492]], "relaxed_in": "r²SCAN", "starting_structure": "a calculated one from the Alexandria database"}, "values": {"conductivity_W_per_m_K": 2.1, "conductivity_by_axis_W_per_m_K": {"a": 2.0, "b": 2.0, "c": 2.1}, "isotopically_pure_conductivity_W_per_m_K": 2.1, "conductivity_in_100_nm_grains_W_per_m_K": 2.0, "frequency_below_which_heat_is_carried_in_100_nm_grains_cm-1": {"50%": 127, "90%": 562}, "percent_of_heat_by_the_lowest_three_branches_in_100_nm_grains": 45, "lattice_thermal_diffusivity_mm2_per_s": 0.75, "isochoric_heat_capacity_MJ_per_m3_K": 2.77, "heat_carriers": {"median_free_path_nm": 2.0, "median_speed_km_per_s": 2.6, "median_lifetime_ps": 0.95, "percent_of_heat_capacity_that_carries_half_the_heat": 5.8}, "frequency_below_which_heat_is_carried_cm-1": {"50%": 114, "90%": 559}, "percent_of_heat_by_frequency_cm-1": {"0 to 100": 47, "100 to 200": 21, "200 to 300": 13, "300 to 400": 5, "400 to 500": 3, "500 to 600": 8, "over 600": 4}, "percent_of_heat_by_branch": {"1": 12, "2": 22, "3": 13, "4": 2, "5": 2, "6": 1, "7 to 30": 47}, "modes_that_carry_the_most_heat": [{"branch": 3, "at": "q = (1/9, 0, 1/5)", "equivalent_wavevectors": 6, "frequency_cm-1": 59, "speed_km_per_s": 6.2, "lifetime_ps": 4.8, "percent_of_heat": 3.2}, {"branch": 3, "at": "q = (1/9, 0, 0)", "equivalent_wavevectors": 6, "frequency_cm-1": 48, "speed_km_per_s": 5.9, "lifetime_ps": 3.4, "percent_of_heat": 2.5}, {"branch": 3, "at": "q = (0, 0, 1/5)", "equivalent_wavevectors": 2, "frequency_cm-1": 31, "speed_km_per_s": 6.2, "lifetime_ps": 10, "percent_of_heat": 1.8}, {"branch": 2, "at": "q = (1/9, 0, 0)", "equivalent_wavevectors": 6, "frequency_cm-1": 26, "speed_km_per_s": 3.2, "lifetime_ps": 7.3, "percent_of_heat": 1.7}, {"branch": 2, "at": "q = (0, 1/9, 1/5)", "equivalent_wavevectors": 6, "frequency_cm-1": 30, "speed_km_per_s": 3.3, "lifetime_ps": 8.0, "percent_of_heat": 1.6}, {"branch": 1, "at": "q = (0, 1/9, 1/5)", "equivalent_wavevectors": 6, "frequency_cm-1": 28, "speed_km_per_s": 3.1, "lifetime_ps": 8.2, "percent_of_heat": 1.4}, {"branch": 1, "at": "q = (1/9, 0, 0)", "equivalent_wavevectors": 6, "frequency_cm-1": 21, "speed_km_per_s": 3.0, "lifetime_ps": 4.3, "percent_of_heat": 0.9}, {"branch": 2, "at": "q = (1/9, 0, 1/5)", "equivalent_wavevectors": 6, "frequency_cm-1": 30, "speed_km_per_s": 3.2, "lifetime_ps": 4.6, "percent_of_heat": 0.8}], "heat_capacity_weighted_anharmonic_linewidth_percent_of_frequency": 4.8, "cubic_forces_at_classical_thermal_displacements_percent_of_harmonic": 18, "four_phonon_percent_of_heat_carrying_phonons_scattering": 24, "tunnelling_percent_of_conductivity": 23}, "ground_state": {"method": "r²SCAN", "program": "dft", "energy_above_hull_meV_per_atom": 0, "magnetic_order": "ferromagnetic"}, "notes_on_the_results": {"notes": ["The conductivity would be 30% higher without four-phonon scattering, and 1% lower in the relaxation-time approximation.", "Our own correction for the longest sound waves, which phono3py's mesh samples poorly, gives 5% of the conductivity.", "The grains' walls are taken to scatter every phonon. The conductivity in grains includes 0.49 W/(m K) of tunnelling, which was calculated again with the walls' scattering added to the modes' widths.", "Tunnelling isn't calculated again for the mean values without four-phonon scattering and with one isotope of each element, but is held at 0.49 W/(m K).", "By the fitted force constants, the lowest optical mode at Γ is 79 cm⁻¹, with 85% of its kinetic energy on O and 15% on Sr; and the lowest mode of the waves that double the cell, at q = (0, 1/2, 1), is 77 cm⁻¹, with 50% of its kinetic energy on O and 50% on Sr. A mode can be low because its atoms are heavy, so these shares needn't show which atom is held most loosely.", "At 300 K its phonons are strongly damped. Heat then also shifts their frequencies, which is left out, and can change the value by a third or more.", "A separate calculation of its harmonic spectrum, by frozen waves, found no imaginary mode at its own wavevectors.", "The remaining notes are on the crystal's structure and ground state.", "Without a U, the gap in r²SCAN of a compound with moments on an open d shell can be several times too narrow.", "The ground state leaves out spin–orbit coupling, which is strong on Ru, and can change or remove the moments, and with them the order and any gap."]}, "run_times": {"this_property": ["Drawing of randomly displaced supercells: 2 s on 4 vCPUs (AMD EPYC).", "r²SCAN single point, 146 runs (spin-polarised): from 17 s (30 atoms, 60 k-points) to 2.2 min (50 atoms, 98 k-points) on 16 vCPUs (AMD EPYC), summing to 1.8 h.", "phono3py and FourPhonon, phonon Boltzmann transport with three-phonon scattering and randomly sampled four-phonon processes, after a fit of force constants to given forces (10 atoms, 1,215 three-phonon q-points): 4.7 min on 16 vCPUs (AMD EPYC).", "Together these used 31 vCPU-hours."]}}